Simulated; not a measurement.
{"formula": "AuAlSe2", "space_group": "Ibam", "property": "point defect", "of": {"defect": "Ni on Al's site"}, "method": {"name": "DD-RSH-CAM supercell at one k-point, with the atoms held where r²SCAN+rVV10 left them after a search in PBEsol, and corrected for its size", "program": "VASP 6.6.1, with our DFT code for the band gap and the permittivities, and pydefect 0.10.1 for the correction", "known_error": "Only four levels of V to Ni in semiconductors were checked, which were 0.5 eV from measured ones on average and up to 1.2."}, "notes": ["Charges from +1 to −3 were calculated, in a supercell of 48 atoms whose images lie 11.3 Å apart. There, at one mean-value k-point, away from Γ, VASP relaxed 26 defect structures with PBEsol, and then, with r²SCAN+rVV10, the best at each charge that the defect held. A relaxation stops, often at its first step in the second functional, once it is predicted to gain under 4 meV more in the first or 8 meV in the second, and that gain is counted. One that runs out of steps may have up to 50 meV left. The size correction (after Kumagai and Oba) uses a static permittivity of 5.9 to 9.5 by axis.", "VASP then ran DD-RSH-CAM on five of the defect's structures and on the perfect cell, with the atoms held. Those are the states that were stable in r²SCAN or might become so, with any other spin that lay lowest in PBEsol but that neither of the two could hold, and the hybrid hasn't tested any other charge. The valence-band top is the perfect cell's highest level, moved by r²SCAN's step from its k-point to the true top, and the gap of 2.5 eV is DD-RSH-CAM's by our DFT code. These values leave out spin–orbit coupling, which narrows the ground state's gap by 0.13 eV. DD-RSH-CAM's share of exact exchange falls from 100% at short range to 15% at long range, which is the inverse of the crystal's electronic permittivity, and is half way between at 0.4 Å. Where a band edge is made of d levels whose shell isn't full, DD-RSH-CAM's gap can be far too wide: by 1 to 3 eV in the monoxides from MnO to NiO (Liu et al., 2020, J. Phys.: Condens. Matter 32, 015502). In our tests it is 0.7 eV too wide in TiO₂, whose shell is empty, and in LiCoO₂, whose cobalt has no moment, it is 6.5 eV where HSE06 gives 4.2.", "Where Ni has a partly filled d or f shell, its levels are less sure, since its structures and spins come from semilocal functionals, and a hybrid too can misplace such a shell.", "Only the nearest neighbours are listed, so longer bonds may be left out.", "The remaining notes are on the crystal's structure and ground state.", "The gap in r²SCAN+rVV10 is typically 20 to 30% too narrow, by our tests.", "With spin–orbit coupling a gap in r²SCAN+rVV10 is usually too narrow, so it needn't be nearer the real one than the gap without."], "caution": "Some of these results are doubtful; see the notes after them.", "values": {"host_band_gap_eV": 2.47, "stable_charges": [0, -1], "further_charges_may_be_stable": true, "transition_levels": [{"charges": "0/-1", "above_valence_band_eV": null, "below_conduction_band_eV": null}]}, "structure": {"cell": {"a": 6.598, "b": 9.407, "c": 6.189}, "sites": [["Au", "4c", 0, 0, 0], ["Al", "4b", 0.5, 0, 0.25], ["Se", "8j", 0.1911, 0.3551, 0]], "relaxed_in": "r²SCAN+rVV10", "starting_structure": "a guess, made by putting other elements into another crystal's structure, and relaxing or resizing it with learned potentials"}, "ground_state": {"method": "r²SCAN+rVV10", "program": "our DFT code", "energy_above_hull_meV_per_atom": 1, "magnetic_order": "none"}, "notes_on_the_results": {"notes": ["As the Fermi level rises through the gap, the defect's charge goes from 0 to −1. (0/−1) isn't settled: at a charge of 0, a further hole may well be held like the one before it, but this method can't show by how much. It isn't known whether the defect can turn positive.", "Counting from the valence-band top, the study from r²SCAN+rVV10's energies, in HSE06's gap of 2.0 eV, has (0/−1) at 0.01 eV; (−1/−2) at 1.82 eV. That puts (0/−1) 2.02 eV and (−1/−2) 0.22 eV below HSE06's conduction-band bottom.", "At a charge of −1, with two unpaired electrons and 94% of the atoms' spin on one Ni, it has 4 Se at 2.40 to 2.48 Å, where Al had 4 Se at 2.42 Å, and lies 0.4 Å off the site.", "These further numbers aren't settled. By DD-RSH-CAM's own states, at +1, 0, −1, −2 and −3, (0/−1) lies 0.45 eV inside the valence band. The energy of so spread a hole depends on the cell. At its one k-point, the perfect crystal's highest filled level lies 0.68 eV below the valence-band top, and the hole gains up to 0.26 eV by exchange with itself.", "In r²SCAN another spin lay about as low at a charge of 0. The hybrid may not have been run with that spin, so such a charge may be more stable than it seems here.", "The remaining notes are on the crystal's structure and ground state.", "Only estimates put some other structures of this formula higher, so one may still be lower. They rest partly on a stored DFT result in our DFT code's r²SCAN+D4, shifted by a fit to the scale of our DFT code's r²SCAN+rVV10, and partly on a structure that a learned potential relaxed, and DFT didn't."]}, "run_times": {"this_property": ["Our DFT code, r²SCAN DFPT permittivity and Born charges with their ground state (8 atoms, 72 k-points, further k-points of its own for the field's response): 27 s on 16 vCPUs (AMD EPYC).", "Our DFT code, RPA@r²SCAN dielectric matrix at one q-point with its ground state (8 atoms, 4 k-points, 801 empty bands, 150 eV screening cutoff): 8 s on 16 vCPUs (AMD EPYC).", "Our DFT code, DD-RSH-CAM single point (8 atoms, 48 k-points): 32 s on 16 vCPUs (Intel Xeon).", "Our DFT code, DD-RSH-CAM's screened stand-in single point with band energies (8 atoms, 48 k-points, bands at 2 k-points): 61 s on 16 vCPUs (Intel Xeon).", "Our DFT code, r²SCAN single point, 2 runs (8 atoms): 5 s (48 k-points) and 9 s (192 k-points) on 4 vCPUs (AMD EPYC).", "Our DFT code, r²SCAN single point with band energies, 5 runs (8 atoms, 48 k-points): from 5 s (bands at 7 k-points) to 16 s (bands at 76 k-points) on 4 vCPUs (AMD EPYC), summing to 38 s.", "Our DFT code, HSE06 single point with band energies (8 atoms, 48 k-points, bands at 2 k-points): 20 s on 16 vCPUs (AMD EPYC).", "Our DFT code, r²SCAN single point with band energies (8 atoms, 5×5×5 k-mesh, bands at 4 k-points): 9 s on 4 vCPUs (Intel Xeon).", "Our DFT code, r²SCAN DFPT Γ-point phonons, permittivity and Born charges with their ground state (8 atoms, 72 k-points, further k-points of its own for the field's response): 40 s on 16 vCPUs (Intel Xeon).", "pydefect, finite-size charge corrections, 31 runs: 2 to 4 s each on 4 vCPUs, summing to 1.7 min.", "Its runs, timed or not, include those on the perfect crystal, and the semilocal search for the defect's structures."]}}